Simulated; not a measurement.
{"formula": "K2CaSnBr6", "space_group": "R3", "property": "Mössbauer parameters", "of": {"nucleus": "119Sn"}, "method": {"name": "r²SCAN+rVV10", "program": "dft", "known_error": "In our tests its isomer shifts missed 27 measured ones by 0.12 mm/s on average, and its splittings were typically a quarter off, and too large for tin(II)."}, "notes": ["The parameters are for atoms at rest. Velocities are for the γ ray of 23.87 keV. The splitting has the sign of eQVzz, for the excited level's tabulated quadrupole moment Q of −132 mb (Stone, IAEA, INDC(NDS)-0833, 2021).", "The isomer shift is against CaSnO₃ or SnO₂, from the density at the nucleus by a straight line that is fitted to the measured shifts of 27 sites. How well it ranks similar crystals hasn't been tested.", "Spin–orbit coupling is left out, which can move the gradients at and beside Sn. In our tests it moved some heavy elements' by next to nothing, and Bi's in Bi₂Se₃ by over half.", "The remaining notes are on the crystal's structure and ground state.", "The gap of a halide in r²SCAN+rVV10 is typically 25 to 35% too narrow, by our tests.", "With spin–orbit coupling a gap in r²SCAN+rVV10 is usually too narrow, so it needn't be nearer the real one than the gap without."], "structure": {"cell": {"a": 7.894, "c": 19.509}, "sites": [["K", "3a", 0, 0, 0], ["K", "3a", 0, 0, 0.4978], ["Ca", "3a", 0, 0, 0.7162], ["Sn", "3a", 0, 0, 0.2169], ["Br", "9b", 0.0677, 0.7278, 0.7914], ["Br", "9b", 0.0721, 0.3525, 0.2926]], "relaxed_in": "r²SCAN+rVV10", "starting_structure": "a calculated one from the Alexandria database"}, "values": {"sites": {"Sn": {"isomer_shift_mm_per_s": 4.26, "quadrupole_splitting_mm_per_s": -0.06, "Vzz_1e21_V_per_m2": 0.76, "asymmetry": 0, "Vzz_axis": "along c"}}}, "ground_state": {"method": "r²SCAN+rVV10", "program": "dft", "energy_above_hull_meV_per_atom": 45, "magnetic_order": "none"}, "notes_on_the_results": {"notes": ["By Löwdin's projections, Sn's valence shell holds 1.95 s and 1.42 p electrons, of which the p orbital along the axis of Vzz holds 0.47 electrons, and the two across it 0.48 each on average. These counts move charge from anions to cations, so they compare only between sites with like neighbours, and to about 0.03 electron. In our tests an imbalance of under 0.2 electron followed the gradient poorly. In a few test crystals an s electron was worth about +3.6 mm/s of shift, and a p electron −0.4."]}, "run_times": {"this_property": ["r²SCAN+rVV10 single point with electric field gradients (10 atoms, 5×5×5 k-mesh): 44 s on 4 vCPUs (Intel Xeon).", "r²SCAN+rVV10 single point (10 atoms, 5×5×5 k-mesh): 54 s on 4 vCPUs (Intel Xeon).", "Together these used 6.5 vCPU-minutes."]}}